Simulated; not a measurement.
{"formula": "UBr2F", "space_group": "R3m", "property": "orbital make-up of the electronic states", "method": {"name": "r²SCAN+rVV10, with Löwdin's projections of the states", "program": "our DFT code", "known_error": "In our tests on 61 crystals, our DFT code and VASP agreed within 0.05 eV on a centre and 1 point on a share nine times in ten, but another choice of orbitals often changes a share by 10 to 60% of itself, and typically moves a centre by 0.1 eV, or by 0.3 for an early metal's d and 0.7 for a metal's p."}, "notes": ["Our DFT code projects the states on free atoms' orbitals, made orthogonal by Löwdin's method, and our own script averages over energy, so counts and shares are approximate.", "A shell's centre is the mean energy of the middle 80% of its filled states, over all its element's atoms, and its marks are the means around their 10% and 90% points. Its count includes its share of the bonds, so a formally empty shell has one too.", "What a shell has below the lowest energy that is counted, as in the 2s bands of N, O and F, is left out, so its count can be short.", "Energies are from the valence-band top, and states are counted down to −12 eV. A shell may have gaps between its marks, so its centre is a mean and needn't be a level. Weight in a distant band can pull a mark far out, and the centre too.", "In reality the 5f states of U are much changed by spin–orbit coupling and by correlation, which are left out, so their figures are only a rough guide.", "The shares of the highest filled and the lowest empty state are means over any states that are degenerate with them. Those within 0.3 eV can differ, since a flatter band nearby can outweigh that state.", "The rest of the states lies in shells that aren't named, such as most elements' outer s, or in no orbital, as between the atoms. Most metals' empty p shells aren't projected on, so their neighbours' counts and shares take in part of that weight.", "The d shell of U is wide enough to take in part of the neighbours' states, so its weight in the filled states can be too high.", "These states are calculated without spin–orbit coupling, which would split Br 4p.", "The remaining notes are on the crystal's structure and ground state.", "A partly filled 5f shell has several states in r²SCAN, and a calculation can end in one that is up to 0.1 eV per atom above the lowest, with another gap and another ranking of the magnetic orders.", "The ground state's moments on uranium are the spins alone, without the orbital moments that spin–orbit coupling brings. The real moments on uranium, and their order, may be quite different, or they may vanish.", "r²SCAN puts the filled 5f levels of uranium too high and the empty ones too low, so the real gap may be much wider than r²SCAN's, as it was by 1.5 to 2 eV in our tests of three dioxides.", "With spin–orbit coupling a gap in r²SCAN+rVV10 is usually too narrow, so it needn't be nearer the real one than the gap without.", "r²SCAN+rVV10 can choose the wrong magnetic order, or give one to a crystal that really has none."], "caution": "The crystal's structure or ground state is in some doubt; see the notes after the results.", "structure": {"cell": {"a": 4.177, "c": 20.87}, "sites": [["U", "3a", 0, 0, 0], ["Br", "3a", 0, 0, 0.2401], ["Br", "3a", 0, 0, 0.4265], ["F", "3a", 0, 0, 0.6666]], "relaxed_in": "r²SCAN+rVV10", "starting_structure": "a calculated one from the Alexandria database"}, "values": {"filled_shells": {"U 6d": {"electrons_per_atom": 1.2, "centre_eV": -5.47, "lower_mark_eV": -8.1, "upper_mark_eV": -3.5}, "U 5f": {"electrons_per_atom": 3.2, "centre_eV": -0.19, "lower_mark_eV": -2.5, "upper_mark_eV": 0.0}, "Br 4p": {"electrons_per_atom": 5.3, "centre_eV": -4.13, "lower_mark_eV": -5.0, "upper_mark_eV": -3.5}, "F 2p": {"electrons_per_atom": 5.4, "centre_eV": -7.59, "lower_mark_eV": -8.2, "upper_mark_eV": -6.1}}, "shares_within_0.3_eV_of_the_valence_band_top_percent": {"U 5f": 95, "Br 4p": 2, "U 6d": 1, "F 2p": 1}, "shares_within_0.3_eV_of_the_conduction_band_bottom_percent": {"U 6d": 42, "U 5f": 39, "Br 4p": 8, "the rest": 11}, "shares_of_the_highest_filled_state_percent": {"U 5f": 95, "Br 4p": 3, "U 6d": 1}, "shares_of_the_lowest_empty_state_percent": {"U 6d": 51, "U 5f": 25, "Br 4p": 5, "the rest": 19}, "other_spins_edge_below_the_valence_band_top_eV": 3.01, "other_spins_edge_above_the_conduction_band_bottom_eV": 0.71, "top_and_bottom_have_opposite_spins": false}, "ground_state": {"method": "r²SCAN+rVV10", "program": "our DFT code", "energy_above_hull_meV_per_atom": 0, "magnetic_order": "ferromagnetic", "kind_of_order_is_decided_in_this_method": false}, "notes_on_the_results": {"notes": ["The remaining notes are on the crystal's structure and ground state.", "The magnetic order is undecided, since the lowest states are too close to rank with confidence.", "The gap depends on the order: in r²SCAN+rVV10 and on the same k-points, another state, with opposed spins and no net moment, has a gap that is 0.31 eV wider.", "A distortion to a lower symmetry shifts atoms by up to 0.02 Å, which is averaged out in the structure that is given."]}, "run_times": {"this_property": ["Our DFT code, r²SCAN+rVV10 single point with density of states (16 atoms, 48 k-points, 448-point k-mesh for the density of states, spin-polarised): 6.5 min on 16 vCPUs (AMD EPYC)."]}}